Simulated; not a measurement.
{"material": "amorphous Si₀.₈Ga₀.₂O₁.₃₈N₀.₃₅ on Ga₂AsSb", "family": "amorphous insulators on silicon, germanium and other cubic channels", "design": {"channel": "Ga2AsSb", "host": "Si", "guest": "Ga", "share": 0.2, "nitrogen": 0.2}, "what": "one periodic stack of amorphous Si₀.₈Ga₀.₂O₁.₃₈N₀.₃₅ and Ga₂AsSb(001), with two interfaces", "formula": "Ga60As20N22O93Sb20Si48", "method": "A stack is periodic, with two abrupt interfaces on Ga₂AsSb(001), and has no native oxide, interlayer, hydrogen or fixed charge. Both of the channel's faces end in Ga. The insulator has just enough extra anions to take the electrons of the faces' cut bonds. The channel is an unstrained, ordered cell of eight atoms, and not a random alloy. The insulator was melted and quenched between the faces by the learned potential PET-MAD, with every mass set to 25 u, under restraints that keep the channel whole, its back bonds free of anions, the anions apart and the film unpolarised. Then r²SCAN relaxed it for up to about eight steps at one k-point, with the channel's inner planes held, and lined up the two sides by the potentials at their atoms. The insulator's edges are medians over 6 cells of the glass alone, which PET-MAD quenched and r²SCAN relaxed. They are from PBE0 with 1/ε∞ of exact exchange, in one snapshot of PET-MAD's zero-point and 300 K vibrations. The channel's edges are HSE06's at r²SCAN's lattice, with the valence edge raised as spin–orbit coupling raises r²SCAN's. The code is our DFT code, but for the channel's lattice and spin–orbit shift and the glass's ε∞, which are VASP's.", "check_against_measurements": {"summary": "This method failed its check, against internal photoemission from one group on 12 channels and photoemission from seven groups on silicon. Between channels, a change in the insulator's conduction edge over the channel's valence edge was 0.68 eV off (root mean square), where 0.5 was allowed and predicting no change gives 0.70. A change of insulator was 0.69 eV off for electrons, against 0.64, and 0.87 for holes, against 0.92. Without silica, both were about twice as far off as predicting no change. Against internal photoemission, the conduction edges of insulators other than silica lay 0.5 eV too low on silicon, on average, and 0.5 eV too high on germanium. Barriers for holes were 0.7 eV too high on average, and Al₂O₃'s and HfO₂'s on silicon 0.9 to 2.3 eV too high. Nine of the alloy channels weren't compared, SiGe among them. The channel's gap, which the barrier for electrons subtracts, is unchecked, as are the density, the permittivity and the bonds.", "properties": {}}, "caveats": ["The potential feels no long-range field, and it sets where the ions near the interface end up, and so the interface's dipole. Melting eight pairs again in r²SCAN moved their mean barriers by up to 0.7 eV, and the standard errors leave that out.", "A stack has a gap if r²SCAN gives it over 0.3 eV at its one k-point. The others are averaged in, and the mean is unsound if they are the majority.", "By our own rule, a cell is partly crystallised if its cations' strongest Bragg peak is over half a perfect crystal's. Glassy ones have 0.15 to 0.4 of it, and some lie between.", "The hybrid's gaps of these glasses can miss those of real films by about 2 eV either way. Silica's is 9.9 eV against a measured 8.9 (Afanas'ev and Stesmans, 2000)."], "this_stack": {"electron_barrier_ev": 1.717, "hole_barrier_ev": 4.664, "r2scan_gap_at_one_k_point_ev": 0.939}, "mean_of_all_stacks": {"electron_barrier_ev": 2.849, "hole_barrier_ev": 3.535, "percent_with_a_gap": 90.0}, "partly_crystallised": false, "strongest_bragg_peak_of_the_cations": 0.134, "mean_atom_of_the_channel_faces": {"bonds_to_insulator_anions": 1.938, "bonds_to_insulator_cations": 0.125, "bonds_along_the_face": 0.0, "share_with_under_four_bonds": 0.125}, "largest_force_left_ev_angstrom": 0.129, "quench_ps": 13.8, "structure_from_learned_potential": {"lattice_angstrom": [[11.814, 0.0, 0.0], [0.0, 11.814, 0.0], [0.0, 0.0, 33.743]], "sites_fractional": [["Ga", 0.9848, 0.958, 0.4364], ["Ga", 0.2714, 0.3114, 0.4564], ["Ga", 0.9865, 0.4948, 0.4309], ["Ga", 0.279, 0.776, 0.4421], ["Ga", 0.5587, 0.1196, 0.4576], ["Ga", 0.7617, 0.2666, 0.4249], ["Ga", 0.4937, 0.4665, 0.4365], ["Ga", 0.7655, 0.794, 0.4294], ["As", 0.1371, 0.3827, 0.3982], ["Sb", 0.3796, 0.1464, 0.409], ["As", 0.1333, 0.8667, 0.3957], ["Sb", 0.3831, 0.6267, 0.3957], ["As", 0.6269, 0.3779, 0.3866], ["Sb", 0.8863, 0.1149, 0.3919], ["As", 0.6193, 0.8981, 0.3939], ["Sb", 0.8743, 0.6367, 0.389], ["Ga", 0.0174, 0.2524, 0.3522], ["Ga", 0.246, 0.0021, 0.3544], ["Ga", 0.0188, 0.7522, 0.3488], ["Ga", 0.2452, 0.5062, 0.3514], ["Ga", 0.505, 0.2469, 0.3507], ["Ga", 0.7406, 0.0006, 0.3491], ["Ga", 0.5191, 0.7573, 0.352], ["Ga", 0.7428, 0.5072, 0.3474], ["As", 0.125, 0.125, 0.3063], ["Sb", 0.375, 0.375, 0.3063], ["As", 0.125, 0.625, 0.3063], ["Sb", 0.375, 0.875, 0.3063], ["As", 0.625, 0.125, 0.3063], ["Sb", 0.875, 0.375, 0.3063], ["As", 0.625, 0.625, 0.3063], ["Sb", 0.875, 0.875, 0.3063], ["Ga", 0.0087, 0.0, 0.2626], ["Ga", 0.2413, 0.25, 0.2626], ["Ga", 0.0087, 0.5, 0.2626], ["Ga", 0.2413, 0.75, 0.2626], ["Ga", 0.5087, 0.0, 0.2626], ["Ga", 0.7413, 0.25, 0.2626], ["Ga", 0.5087, 0.5, 0.2626], ["Ga", 0.7413, 0.75, 0.2626], ["As", 0.125, 0.375, 0.2188], ["Sb", 0.375, 0.125, 0.2188], ["As", 0.125, 0.875, 0.2188], ["Sb", 0.375, 0.625, 0.2188], ["As", 0.625, 0.375, 0.2188], ["Sb", 0.875, 0.125, 0.2188], ["As", 0.625, 0.875, 0.2188], ["Sb", 0.875, 0.625, 0.2188], ["Ga", 0.0087, 0.25, 0.1751], ["Ga", 0.2413, 0.0, 0.1751], ["Ga", 0.0087, 0.75, 0.1751], ["Ga", 0.2413, 0.5, 0.1751], ["Ga", 0.5087, 0.25, 0.1751], ["Ga", 0.7413, 0.0, 0.1751], ["Ga", 0.5087, 0.75, 0.1751], ["Ga", 0.7413, 0.5, 0.1751], ["As", 0.125, 0.125, 0.1313], ["Sb", 0.375, 0.375, 0.1313], ["As", 0.125, 0.625, 0.1313], ["Sb", 0.375, 0.875, 0.1313], ["As", 0.625, 0.125, 0.1313], ["Sb", 0.875, 0.375, 0.1313], ["As", 0.625, 0.625, 0.1313], ["Sb", 0.875, 0.875, 0.1313], ["Ga", 0.0081, 0.9951, 0.0863], ["Ga", 0.2399, 0.2509, 0.0864], ["Ga", 0.0023, 0.5023, 0.0861], ["Ga", 0.2487, 0.7435, 0.089], ["Ga", 0.5052, 0.004, 0.0881], ["Ga", 0.7492, 0.2394, 0.0893], ["Ga", 0.5061, 0.5006, 0.0882], ["Ga", 0.7406, 0.7519, 0.0855], ["As", 0.1096, 0.3624, 0.0445], ["Sb", 0.3766, 0.1249, 0.0412], ["As", 0.124, 0.8544, 0.0472], ["Sb", 0.3731, 0.6193, 0.042], ["As", 0.6194, 0.3568, 0.0523], ["Sb", 0.8768, 0.1229, 0.0401], ["As", 0.6167, 0.8837, 0.0439], ["Sb", 0.8727, 0.6288, 0.0397], ["Ga", 0.0295, 0.2153, 0.9919], ["Ga", 0.2104, 0.0083, 0.0103], ["Ga", 0.036, 0.72, 0.9936], ["Ga", 0.207, 0.5035, 0.0058], ["Ga", 0.5247, 0.2427, 0.9995], ["Ga", 0.7213, 0.0159, 0.9988], ["Ga", 0.4934, 0.7683, 0.0012], ["Ga", 0.7482, 0.4632, 0.0123], ["O", 0.4602, 0.3196, 0.9578], ["N", 0.1059, 0.6414, 0.5529], ["Si", 0.0111, 0.5433, 0.756], ["O", 0.4719, 0.1472, 0.6313], ["Ga", 0.9739, 0.0669, 0.6351], ["O", 0.0099, 0.8543, 0.9694], ["O", 0.966, 0.2529, 0.9392], ["Ga", 0.6171, 0.914, 0.5413], ["Si", 0.7977, 0.2672, 0.6434], ["Si", 0.938, 0.7377, 0.7114], ["O", 0.3232, 0.0036, 0.6015], ["O", 0.6534, 0.817, 0.7852], ["O", 0.927, 0.4653, 0.7303], ["Si", 0.8234, 0.3765, 0.7284], ["O", 0.3499, 0.9811, 0.5259], ["O", 0.8788, 0.3656, 0.4443], ["Si", 0.2766, 0.9272, 0.5622], ["Si", 0.232, 0.7786, 0.7868], ["O", 0.946, 0.9807, 0.9085], ["Si", 0.7324, 0.7293, 0.7635], ["O", 0.5334, 0.9349, 0.919], ["Si", 0.1646, 0.5337, 0.9309], ["O", 0.708, 0.4529, 0.7251], ["O", 0.3048, 0.6648, 0.6887], ["N", 0.9205, 0.8233, 0.8384], ["O", 0.6788, 0.7852, 0.6414], ["Si", 0.5837, 0.8498, 0.6665], ["Si", 0.271, 0.9499, 0.8565], ["O", 0.4231, 0.5789, 0.8577], ["Si", 0.4654, 0.0255, 0.6103], ["Si", 0.6346, 0.9506, 0.8865], ["O", 0.4468, 0.5382, 0.9338], ["O", 0.4794, 0.1905, 0.8153], ["Si", 0.9858, 0.4023, 0.5932], ["Ga", 0.0079, 0.3267, 0.8871], ["O", 0.2136, 0.3001, 0.5072], ["O", 0.3835, 0.8936, 0.452], ["Si", 0.9639, 0.7531, 0.7965], ["O", 0.1431, 0.2637, 0.8639], ["O", 0.4981, 0.6323, 0.4812], ["Si", 0.0664, 0.0058, 0.522], ["O", 0.1414, 0.9842, 0.8512], ["O", 0.2526, 0.6263, 0.9085], ["N", 0.6534, 0.2844, 0.6344], ["Si", 0.8266, 0.7696, 0.8735], ["O", 0.0751, 0.3135, 0.5737], ["O", 0.689, 0.2549, 0.8229], ["O", 0.7301, 0.6135, 0.7902], ["Si", 0.2041, 0.3833, 0.8646], ["O", 0.6208, 0.1398, 0.9692], ["O", 0.6719, 0.6219, 0.5357], ["N", 0.4148, 0.3981, 0.5918], ["N", 0.9735, 0.9162, 0.6178], ["Si", 0.105, 0.2524, 0.5312], ["N", 0.568, 0.9942, 0.8445], ["O", 0.3902, 0.8542, 0.9715], ["O", 0.5555, 0.9899, 0.4931], ["Si", 0.4053, 0.4476, 0.8477], ["Si", 0.8263, 0.5718, 0.8205], ["O", 0.4547, 0.6042, 0.6314], ["Ga", 0.007, 0.9334, 0.8637], ["O", 0.0378, 0.6478, 0.7251], ["Si", 0.6409, 0.169, 0.92], ["Si", 0.9056, 0.8886, 0.9416], ["O", 0.879, 0.77, 0.9172], ["O", 0.3487, 0.0613, 0.8506], ["O", 0.8261, 0.2955, 0.6903], ["O", 0.9908, 0.2694, 0.5046], ["O", 0.7919, 0.9258, 0.9639], ["O", 0.6799, 0.6809, 0.7223], ["O", 0.8797, 0.3478, 0.6164], ["O", 0.9358, 0.0014, 0.5362], ["N", 0.2772, 0.7237, 0.4969], ["O", 0.3388, 0.4654, 0.7472], ["Si", 0.4091, 0.6827, 0.515], ["O", 0.3973, 0.3997, 0.4749], ["Si", 0.4163, 0.8657, 0.9251], ["Si", 0.2528, 0.5058, 0.7806], ["Si", 0.4787, 0.1045, 0.8527], ["N", 0.9557, 0.6017, 0.7996], ["N", 0.144, 0.8953, 0.543], ["Si", 0.6535, 0.5587, 0.7032], ["Si", 0.3845, 0.6297, 0.8997], ["N", 0.1069, 0.5941, 0.9722], ["O", 0.8059, 0.6563, 0.5985], ["Si", 0.7746, 0.6989, 0.5534], ["O", 0.789, 0.4429, 0.8344], ["Ga", 0.5642, 0.3428, 0.5921], ["O", 0.0069, 0.8403, 0.6913], ["Si", 0.6168, 0.0382, 0.7251], ["Si", 0.2526, 0.789, 0.6958], ["O", 0.498, 0.9256, 0.6408], ["O", 0.4852, 0.8097, 0.5216], ["O", 0.3276, 0.0645, 0.6953], ["Si", 0.4379, 0.6402, 0.6762], ["Si", 0.4333, 0.9189, 0.4944], ["Ga", 0.6239, 0.9613, 0.7962], ["O", 0.5549, 0.3306, 0.7616], ["Si", 0.1243, 0.6012, 0.6032], ["O", 0.1359, 0.1098, 0.9814], ["O", 0.2955, 0.7899, 0.5712], ["O", 0.4456, 0.7468, 0.9032], ["O", 0.8739, 0.8703, 0.4555], ["O", 0.1244, 0.1191, 0.5417], ["Si", 0.1929, 0.7526, 0.5377], ["O", 0.3494, 0.3833, 0.889], ["O", 0.0781, 0.0122, 0.475], ["O", 0.9123, 0.2684, 0.8466], ["Si", 0.6644, 0.342, 0.5012], ["Si", 0.8442, 0.3245, 0.943], ["O", 0.5015, 0.9986, 0.7519], ["Si", 0.5651, 0.2928, 0.8064], ["N", 0.665, 0.2307, 0.4688], ["N", 0.2804, 0.4313, 0.8236], ["O", 0.2544, 0.5719, 0.6109], ["Ga", 0.3605, 0.9728, 0.7346], ["O", 0.1082, 0.1174, 0.6504], ["Si", 0.5461, 0.2246, 0.6627], ["Si", 0.5915, 0.5752, 0.9449], ["Si", 0.7621, 0.676, 0.6427], ["Si", 0.3763, 0.4072, 0.9391], ["Si", 0.9869, 0.5813, 0.5293], ["Ga", 0.4313, 0.4191, 0.533], ["O", 0.8346, 0.3119, 0.7706], ["O", 0.1248, 0.4766, 0.7668], ["O", 0.8408, 0.1373, 0.6358], ["O", 0.262, 0.6444, 0.7876], ["N", 0.4075, 0.58, 0.5486], ["O", 0.0748, 0.7055, 0.6296], ["Si", 0.0592, 0.8322, 0.6459], ["Si", 0.8148, 0.3084, 0.8179], ["O", 0.8618, 0.6893, 0.6752], ["O", 0.936, 0.4841, 0.559], ["O", 0.3046, 0.9085, 0.901], ["O", 0.6899, 0.5658, 0.6572], ["Si", 0.6338, 0.6066, 0.4894], ["N", 0.5705, 0.3359, 0.5376], ["O", 0.6317, 0.4697, 0.4763], ["N", 0.1095, 0.4626, 0.8907], ["O", 0.8926, 0.6834, 0.5289], ["N", 0.2761, 0.8398, 0.7417], ["O", 0.4608, 0.3151, 0.6819], ["O", 0.4949, 0.7611, 0.6869], ["O", 0.7082, 0.6864, 0.4634], ["O", 0.8346, 0.3501, 0.9894], ["O", 0.5224, 0.1714, 0.893], ["O", 0.7018, 0.0531, 0.7617], ["N", 0.989, 0.502, 0.4875], ["Ga", 0.7302, 0.4335, 0.8914], ["O", 0.0558, 0.4919, 0.6199], ["O", 0.8773, 0.4309, 0.9131], ["O", 0.6471, 0.9275, 0.6985], ["Ga", 0.884, 0.9057, 0.5722], ["O", 0.6412, 0.5537, 0.9009], ["O", 0.6004, 0.1447, 0.6969], ["Ga", 0.4569, 0.3918, 0.7271], ["N", 0.2505, 0.4367, 0.9565], ["O", 0.5453, 0.0146, 0.5727], ["O", 0.5846, 0.6982, 0.9638], ["N", 0.8717, 0.7732, 0.7551], ["Si", 0.9133, 0.3765, 0.4918], ["O", 0.812, 0.6387, 0.8614], ["O", 0.2937, 0.8506, 0.822], ["N", 0.1996, 0.868, 0.6596], ["O", 0.7934, 0.368, 0.5154], ["O", 0.5252, 0.3977, 0.8353], ["Ga", 0.2278, 0.0278, 0.6572], ["O", 0.6403, 0.4832, 0.9739], ["N", 0.7214, 0.2878, 0.9174], ["O", 0.5115, 0.5459, 0.7041], ["O", 0.0943, 0.7928, 0.7886], ["N", 0.7463, 0.8409, 0.5564], ["O", 0.7097, 0.8414, 0.8753], ["Si", 0.3817, 0.537, 0.5962], ["O", 0.7075, 0.0572, 0.9036]]}, "structure_after_r2scan": {"lattice_angstrom": [[11.814, 0.0, 0.0], [0.0, 11.814, 0.0], [0.0, 0.0, 33.743]], "sites_fractional": [["Ga", 0.9793, 0.9637, 0.4353], ["Ga", 0.2644, 0.3192, 0.4554], ["Ga", 0.9837, 0.4995, 0.4299], ["Ga", 0.2721, 0.7819, 0.4407], ["Ga", 0.5516, 0.1285, 0.4567], ["Ga", 0.7567, 0.272, 0.4246], ["Ga", 0.4884, 0.4661, 0.4343], ["Ga", 0.7641, 0.7984, 0.4284], ["As", 0.1333, 0.3868, 0.3978], ["Sb", 0.3742, 0.1531, 0.4087], ["As", 0.1284, 0.8707, 0.3951], ["Sb", 0.3809, 0.6308, 0.396], ["As", 0.6232, 0.3805, 0.3854], ["Sb", 0.8807, 0.1198, 0.3922], ["As", 0.6163, 0.9028, 0.3941], ["Sb", 0.8719, 0.6408, 0.3888], ["Ga", 0.0154, 0.2519, 0.3519], ["Ga", 0.2452, 0.0035, 0.3541], ["Ga", 0.0178, 0.7525, 0.3482], ["Ga", 0.2457, 0.5081, 0.351], ["Ga", 0.5038, 0.2454, 0.3502], ["Ga", 0.7404, 0.0012, 0.3488], ["Ga", 0.5198, 0.7589, 0.3519], ["Ga", 0.744, 0.5086, 0.3471], ["As", 0.125, 0.125, 0.3063], ["Sb", 0.375, 0.375, 0.3063], ["As", 0.125, 0.625, 0.3063], ["Sb", 0.375, 0.875, 0.3063], ["As", 0.625, 0.125, 0.3063], ["Sb", 0.875, 0.375, 0.3063], ["As", 0.625, 0.625, 0.3063], ["Sb", 0.875, 0.875, 0.3063], ["Ga", 0.0087, 0.0, 0.2626], ["Ga", 0.2413, 0.25, 0.2626], ["Ga", 0.0087, 0.5, 0.2626], ["Ga", 0.2413, 0.75, 0.2626], ["Ga", 0.5087, 0.0, 0.2626], ["Ga", 0.7413, 0.25, 0.2626], ["Ga", 0.5087, 0.5, 0.2626], ["Ga", 0.7413, 0.75, 0.2626], ["As", 0.125, 0.375, 0.2188], ["Sb", 0.375, 0.125, 0.2188], ["As", 0.125, 0.875, 0.2188], ["Sb", 0.375, 0.625, 0.2188], ["As", 0.625, 0.375, 0.2188], ["Sb", 0.875, 0.125, 0.2188], ["As", 0.625, 0.875, 0.2188], ["Sb", 0.875, 0.625, 0.2188], ["Ga", 0.0087, 0.25, 0.1751], ["Ga", 0.2413, 0.0, 0.1751], ["Ga", 0.0087, 0.75, 0.1751], ["Ga", 0.2413, 0.5, 0.1751], ["Ga", 0.5087, 0.25, 0.1751], ["Ga", 0.7413, 0.0, 0.1751], ["Ga", 0.5087, 0.75, 0.1751], ["Ga", 0.7413, 0.5, 0.1751], ["As", 0.125, 0.125, 0.1313], ["Sb", 0.375, 0.375, 0.1313], ["As", 0.125, 0.625, 0.1313], ["Sb", 0.375, 0.875, 0.1313], ["As", 0.625, 0.125, 0.1313], ["Sb", 0.875, 0.375, 0.1313], ["As", 0.625, 0.625, 0.1313], ["Sb", 0.875, 0.875, 0.1313], ["Ga", 0.0046, 0.9982, 0.0861], ["Ga", 0.237, 0.2538, 0.0861], ["Ga", 0.9982, 0.5058, 0.0861], ["Ga", 0.2467, 0.7459, 0.0888], ["Ga", 0.5015, 0.0075, 0.0879], ["Ga", 0.7461, 0.2426, 0.0891], ["Ga", 0.5028, 0.5042, 0.0882], ["Ga", 0.7384, 0.7536, 0.0856], ["As", 0.1048, 0.3658, 0.0436], ["Sb", 0.3721, 0.1284, 0.0402], ["As", 0.1214, 0.8588, 0.0467], ["Sb", 0.3692, 0.6214, 0.0408], ["As", 0.614, 0.3592, 0.0518], ["Sb", 0.8712, 0.1248, 0.0389], ["As", 0.6126, 0.8856, 0.0437], ["Sb", 0.8677, 0.6305, 0.0387], ["Ga", 0.0213, 0.222, 0.9912], ["Ga", 0.2025, 0.0158, 0.0099], ["Ga", 0.0288, 0.7294, 0.9945], ["Ga", 0.2001, 0.5098, 0.0055], ["Ga", 0.5174, 0.2501, 0.9985], ["Ga", 0.7129, 0.0187, 0.9984], ["Ga", 0.4869, 0.7732, 0.0009], ["Ga", 0.7403, 0.467, 0.0118], ["O", 0.4528, 0.3281, 0.9565], ["N", 0.0964, 0.6516, 0.5524], ["Si", 0.9991, 0.5556, 0.7541], ["O", 0.4639, 0.1593, 0.6292], ["Ga", 0.9634, 0.0749, 0.6317], ["O", 0.996, 0.864, 0.9706], ["O", 0.9574, 0.2596, 0.9372], ["Ga", 0.6065, 0.9214, 0.5397], ["Si", 0.7886, 0.2769, 0.6421], ["Si", 0.925, 0.7508, 0.7097], ["O", 0.3132, 0.0155, 0.5999], ["O", 0.6389, 0.8277, 0.7825], ["O", 0.9139, 0.477, 0.7291], ["Si", 0.8118, 0.3863, 0.7269], ["O", 0.3406, 0.9923, 0.5244], ["O", 0.873, 0.3733, 0.4432], ["Si", 0.2668, 0.9383, 0.5605], ["Si", 0.2204, 0.7903, 0.7853], ["O", 0.9357, 0.9899, 0.9088], ["Si", 0.7203, 0.7398, 0.7622], ["O", 0.5234, 0.9434, 0.9181], ["Si", 0.1564, 0.5432, 0.9307], ["O", 0.6954, 0.4611, 0.7229], ["O", 0.2921, 0.6726, 0.6883], ["N", 0.9096, 0.834, 0.8371], ["O", 0.6627, 0.7952, 0.6397], ["Si", 0.5696, 0.8606, 0.6655], ["Si", 0.2605, 0.9587, 0.8563], ["O", 0.4155, 0.588, 0.8566], ["Si", 0.4555, 0.0366, 0.6091], ["Si", 0.6242, 0.9587, 0.8855], ["O", 0.4388, 0.5454, 0.9325], ["O", 0.4692, 0.1972, 0.8142], ["Si", 0.9767, 0.4121, 0.5922], ["Ga", 0.9973, 0.3359, 0.8863], ["O", 0.2038, 0.3095, 0.506], ["O", 0.3758, 0.9002, 0.4509], ["Si", 0.9527, 0.7648, 0.795], ["O", 0.1322, 0.2748, 0.8617], ["O", 0.4893, 0.6436, 0.481], ["Si", 0.0571, 0.0163, 0.5206], ["O", 0.1304, 0.9918, 0.852], ["O", 0.2447, 0.6338, 0.9071], ["N", 0.6448, 0.2955, 0.6335], ["Si", 0.8172, 0.7792, 0.8725], ["O", 0.0651, 0.3233, 0.5723], ["O", 0.6777, 0.2662, 0.8216], ["O", 0.72, 0.6255, 0.7895], ["Si", 0.1923, 0.3945, 0.8638], ["O", 0.6127, 0.1466, 0.968], ["O", 0.663, 0.6287, 0.5343], ["N", 0.406, 0.4094, 0.5912], ["N", 0.9625, 0.9235, 0.6154], ["Si", 0.0957, 0.2616, 0.53], ["N", 0.5562, 0.0019, 0.8436], ["O", 0.3831, 0.8583, 0.9708], ["O", 0.5467, 0.9985, 0.4924], ["Si", 0.3932, 0.4579, 0.8464], ["Si", 0.8163, 0.5825, 0.8194], ["O", 0.443, 0.6172, 0.6305], ["Ga", 0.9951, 0.9427, 0.8638], ["O", 0.0245, 0.6599, 0.7231], ["Si", 0.6311, 0.1764, 0.9193], ["Si", 0.8946, 0.8964, 0.9415], ["O", 0.8728, 0.7793, 0.9157], ["O", 0.3379, 0.0699, 0.8502], ["O", 0.8175, 0.3043, 0.6891], ["O", 0.9809, 0.2769, 0.5037], ["O", 0.776, 0.9298, 0.9613], ["O", 0.6674, 0.6891, 0.7213], ["O", 0.8709, 0.3583, 0.6157], ["O", 0.9262, 0.0143, 0.5352], ["N", 0.2682, 0.7332, 0.4962], ["O", 0.3292, 0.4751, 0.7471], ["Si", 0.3999, 0.6925, 0.5143], ["O", 0.3905, 0.406, 0.4742], ["Si", 0.4077, 0.8721, 0.9245], ["Si", 0.2404, 0.5173, 0.7794], ["Si", 0.468, 0.113, 0.8521], ["N", 0.9446, 0.6135, 0.7978], ["N", 0.1347, 0.906, 0.5418], ["Si", 0.6409, 0.5682, 0.7016], ["Si", 0.3768, 0.6373, 0.8989], ["N", 0.1018, 0.6051, 0.9722], ["O", 0.7938, 0.6677, 0.5972], ["Si", 0.7646, 0.7074, 0.5515], ["O", 0.7791, 0.4533, 0.8325], ["Ga", 0.5543, 0.3529, 0.5913], ["O", 0.9942, 0.8528, 0.6896], ["Si", 0.6045, 0.0482, 0.7239], ["Si", 0.2389, 0.7973, 0.6943], ["O", 0.4833, 0.9377, 0.6407], ["O", 0.4746, 0.8203, 0.5214], ["O", 0.3169, 0.0727, 0.6923], ["Si", 0.425, 0.6511, 0.6755], ["Si", 0.424, 0.9286, 0.4932], ["Ga", 0.6078, 0.9707, 0.7948], ["O", 0.5428, 0.3368, 0.76], ["Si", 0.1138, 0.6112, 0.6025], ["O", 0.1269, 0.116, 0.9808], ["O", 0.286, 0.8017, 0.5703], ["O", 0.4373, 0.7548, 0.9017], ["O", 0.8728, 0.8724, 0.4555], ["O", 0.1154, 0.1288, 0.5409], ["Si", 0.1838, 0.7628, 0.5369], ["O", 0.3388, 0.393, 0.8877], ["O", 0.0707, 0.0225, 0.4738], ["O", 0.9022, 0.2787, 0.8448], ["Si", 0.6564, 0.3513, 0.5003], ["Si", 0.8357, 0.3306, 0.9417], ["O", 0.4882, 0.0092, 0.7502], ["Si", 0.5531, 0.3006, 0.8051], ["N", 0.6573, 0.2393, 0.4685], ["N", 0.2669, 0.4452, 0.8229], ["O", 0.2444, 0.5842, 0.6099], ["Ga", 0.3482, 0.982, 0.7318], ["O", 0.0985, 0.1237, 0.6463], ["Si", 0.5375, 0.2353, 0.6613], ["Si", 0.5841, 0.5823, 0.9441], ["Si", 0.7485, 0.6876, 0.6412], ["Si", 0.3674, 0.4148, 0.9382], ["Si", 0.9781, 0.59, 0.5285], ["Ga", 0.424, 0.4305, 0.5317], ["O", 0.8222, 0.3213, 0.7689], ["O", 0.1135, 0.4888, 0.7643], ["O", 0.8315, 0.1476, 0.6337], ["O", 0.25, 0.6561, 0.7855], ["N", 0.3982, 0.5898, 0.5479], ["O", 0.0616, 0.7122, 0.6299], ["Si", 0.0474, 0.8416, 0.6442], ["Si", 0.8038, 0.3189, 0.8165], ["O", 0.8476, 0.703, 0.6737], ["O", 0.926, 0.495, 0.5586], ["O", 0.296, 0.9149, 0.9003], ["O", 0.6777, 0.5767, 0.6557], ["Si", 0.6239, 0.6148, 0.4879], ["N", 0.5632, 0.349, 0.537], ["O", 0.6221, 0.4779, 0.4748], ["N", 0.0991, 0.4713, 0.8909], ["O", 0.8841, 0.6926, 0.5281], ["N", 0.2632, 0.8502, 0.7399], ["O", 0.452, 0.3253, 0.6807], ["O", 0.481, 0.7726, 0.6863], ["O", 0.6991, 0.6935, 0.462], ["O", 0.8278, 0.3567, 0.9879], ["O", 0.5123, 0.1799, 0.8921], ["O", 0.6879, 0.0632, 0.7607], ["N", 0.9822, 0.5098, 0.4869], ["Ga", 0.7205, 0.4403, 0.8908], ["O", 0.0476, 0.5002, 0.619], ["O", 0.8679, 0.4378, 0.9116], ["O", 0.6352, 0.9373, 0.6973], ["Ga", 0.8735, 0.914, 0.5694], ["O", 0.6329, 0.561, 0.8999], ["O", 0.5907, 0.1538, 0.6952], ["Ga", 0.445, 0.4008, 0.726], ["N", 0.2421, 0.4447, 0.9555], ["O", 0.537, 0.0208, 0.5724], ["O", 0.5767, 0.706, 0.9621], ["N", 0.8592, 0.7844, 0.7537], ["Si", 0.9053, 0.3852, 0.4906], ["O", 0.8035, 0.6484, 0.8604], ["O", 0.2813, 0.862, 0.8206], ["N", 0.1881, 0.8758, 0.6576], ["O", 0.7854, 0.3791, 0.514], ["O", 0.5112, 0.406, 0.8331], ["Ga", 0.2183, 0.0353, 0.6538], ["O", 0.6327, 0.4904, 0.9731], ["N", 0.712, 0.2951, 0.9162], ["O", 0.4991, 0.5561, 0.7027], ["O", 0.0826, 0.8044, 0.7866], ["N", 0.7366, 0.849, 0.5537], ["O", 0.6999, 0.85, 0.874], ["Si", 0.3714, 0.5477, 0.5954], ["O", 0.6974, 0.0659, 0.9017]]}, "definitions": "The barrier for holes is the channel's valence edge less the insulator's, and that for electrons is the insulator's conduction edge less the channel's. By our own rule, the glass's valence edge passes over one filled level for every 20 anions, which in oxides usually puts it 0.2 to 0.7 eV under the highest, and with nitrogen can put it further. Its conduction edge passes over up to as many empty levels that are spread over fewer than ten atoms.", "run_times": ["r²SCAN and HSE06 on the channel's crystal in our DFT code (8 atoms): 91 s on 16 vCPUs (AMD EPYC).", "melt, quench and vibrations of the glass with PET-MAD, 6 runs (120 atoms): 1,147 to 1,505 s each on 4 vCPUs (Intel Xeon).", "r²SCAN relaxation of the glass in our DFT code, 6 runs (120 atoms): 167 to 395 s each on 16 vCPUs (AMD EPYC).", "levels of the glass in our DFT code, once with HSE06 and twice with dielectric-dependent PBE0, 6 runs (120 atoms): 233 to 493 s each on 16 vCPUs (AMD EPYC, Intel Xeon).", "melt and quench of the insulator on the channel with PET-MAD, 10 runs (263 atoms): 577 to 1,723 s each on 16 vCPUs (AMD EPYC, Intel Xeon).", "r²SCAN relaxation of the stack in our DFT code, 10 runs (263 atoms): 332 to 849 s each on 16 vCPUs (Intel Xeon)."]}